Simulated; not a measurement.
{"formula": "NiMn3Cr2(PO4)6", "space_group": "P1", "property": "orbital make-up of the electronic states", "method": {"name": "r²SCAN+U (U = 2.4 eV on Ni, 1.7 eV on Mn and 1 eV on Cr), with Löwdin's projections of the states", "program": "our DFT code", "known_error": "In our tests on eleven compounds of Cr to Ni, VASP's U, which acts on other orbitals than our DFT code's, gave the d states 1 to 9 points more of the valence edge, in one made the lowest empty state another band's, and moved the d states' centre up by up to 0.4 eV and the anion's p down by up to 0.6 in the five where those were compared, while another choice of orbitals often changes a share by 10 to 60% of itself."}, "notes": ["Our DFT code projects the states on free atoms' orbitals, made orthogonal by Löwdin's method, and our own script averages over energy, so counts and shares are approximate.", "A shell's centre is the mean energy of the middle 80% of its filled states, over all its element's atoms, and its marks are the means around their 10% and 90% points. Its count includes its share of the bonds, so a formally empty shell has one too.", "What a shell has below the lowest energy that is counted, as in the 2s bands of N, O and F, is left out, so its count can be short.", "Energies are from the valence-band top, and states are counted down to −12 eV. A shell may have gaps between its marks, so its centre is a mean and needn't be a level. Weight in a distant band can pull a mark far out, and the centre too.", "The U lowers the filled states of the shell that it acts on and raises the empty ones, so these figures depend on its size.", "The shares of the highest filled and the lowest empty state are means over any states that are degenerate with them. Those within 0.3 eV can differ, since a flatter band nearby can outweigh that state.", "The rest of the states lies in shells that aren't named, such as most elements' outer s, or in no orbital, as between the atoms. Most metals' empty p shells aren't projected on, so their neighbours' counts and shares take in part of that weight.", "The remaining notes are on the crystal's structure and ground state.", "In our tests on oxides, the gap in r²SCAN with a U missed measured ones by 0.5 eV on average, and was about as often too wide as too narrow.", "r²SCAN+U can choose the wrong magnetic order, or give one to a crystal that really has none.", "With a U, an order of the d orbitals can distort a crystal far more than it really does."], "caution": "The crystal's structure or ground state is in some doubt; see the notes after the results.", "values": {"filled_shells": {"Ni 3d": {"electrons_per_atom": 8.2, "centre_eV": -2.67, "lower_mark_eV": -5.7, "upper_mark_eV": -1.0}, "Mn 3d": {"electrons_per_atom": 4.8, "centre_eV": -4.4, "lower_mark_eV": -7.5, "upper_mark_eV": -1.3}, "Cr 3d": {"electrons_per_atom": 4.0, "centre_eV": -3.46, "lower_mark_eV": -6.9, "upper_mark_eV": -1.5}, "P 3p": {"electrons_per_atom": 1.0, "centre_eV": -6.24, "lower_mark_eV": -8.0, "upper_mark_eV": -3.0}, "O 2p": {"electrons_per_atom": 5.0, "centre_eV": -4.1, "lower_mark_eV": -7.9, "upper_mark_eV": -1.4}}, "shares_within_0.3_eV_of_the_valence_band_top_percent": {"O 2p": 51, "Mn 3d": 41, "P 3p": 1, "Cr 3d": 1, "the rest": 6}, "shares_within_0.3_eV_of_the_conduction_band_bottom_percent": {"Mn 3d": 51, "O 2p": 36, "Cr 3d": 2, "P 3p": 1, "Ni 3d": 1, "the rest": 9}, "shares_of_the_highest_filled_state_percent": {"O 2p": 52, "Mn 3d": 41, "P 3p": 1, "the rest": 5}, "shares_of_the_lowest_empty_state_percent": {"Mn 3d": 52, "O 2p": 34, "Cr 3d": 2, "P 3p": 2, "the rest": 10}, "other_spins_edge_below_the_valence_band_top_eV": 0.75, "other_spins_edge_above_the_conduction_band_bottom_eV": 0.61, "top_and_bottom_have_opposite_spins": false}, "structure": {"cell": {"a": 8.215, "b": 8.224, "c": 8.322, "alpha": 61.98, "beta": 62.04, "gamma": 62}, "sites": [["Ni", "1a", 0, 0, 0], ["Mn", "1a", 0.2072, 0.218, 0.2167], ["Mn", "1a", 0.4994, 0.5037, 0.4994], ["Mn", "1a", 0.7174, 0.7071, 0.7177], ["Cr", "1a", 0.3595, 0.3555, 0.3595], ["Cr", "1a", 0.8554, 0.8596, 0.8581], ["P", "1a", 0.1077, 0.4059, 0.8055], ["P", "1a", 0.3161, 0.8979, 0.6128], ["P", "1a", 0.402, 0.8156, 0.112], ["P", "1a", 0.6058, 0.3118, 0.9034], ["P", "1a", 0.8091, 0.1065, 0.4072], ["P", "1a", 0.9026, 0.6097, 0.3069], ["O", "1a", 0.0478, 0.2494, 0.8293], ["O", "1a", 0.1071, 0.4433, 0.2982], ["O", "1a", 0.1095, 0.9114, 0.7568], ["O", "1a", 0.1769, 0.377, 0.9564], ["O", "1a", 0.2508, 0.8371, 0.0467], ["O", "1a", 0.2682, 0.4315, 0.5973], ["O", "1a", 0.3137, 0.1022, 0.4624], ["O", "1a", 0.3516, 0.9743, 0.1874], ["O", "1a", 0.3643, 0.7465, 0.5252], ["O", "1a", 0.4246, 0.6051, 0.2722], ["O", "1a", 0.4467, 0.2975, 0.1073], ["O", "1a", 0.4692, 0.8382, 0.6992], ["O", "1a", 0.5313, 0.3696, 0.7404], ["O", "1a", 0.6004, 0.2714, 0.4283], ["O", "1a", 0.6093, 0.8003, 0.9661], ["O", "1a", 0.6838, 0.4601, 0.874], ["O", "1a", 0.7417, 0.5319, 0.3584], ["O", "1a", 0.7551, 0.1066, 0.9141], ["O", "1a", 0.7852, 0.9545, 0.6138], ["O", "1a", 0.8359, 0.0489, 0.25], ["O", "1a", 0.8714, 0.6846, 0.4542], ["O", "1a", 0.9178, 0.7546, 0.102], ["O", "1a", 0.9477, 0.6138, 0.7863], ["O", "1a", 0.9657, 0.1756, 0.3758]], "relaxed_in": "r²SCAN+U (U = 2.4 eV on Ni, 1.7 eV on Mn and 1 eV on Cr)", "starting_structure": "a calculated one from the Alexandria database"}, "ground_state": {"method": "r²SCAN+U", "program": "our DFT code", "energy_above_hull_meV_per_atom": 86, "magnetic_order": "ferrimagnetic", "kind_of_order_is_decided_in_this_method": false}, "notes_on_the_results": {"notes": ["The remaining notes are on the crystal's structure and ground state.", "The crystal's relaxation began in space group R3 with 36 atoms in the primitive cell, and didn't keep that symmetry.", "The magnetic order is undecided, since the lowest states are too close to rank with confidence.", "The gap depends on the order: in r²SCAN+U and on the same k-points, another state, with opposed spins and no net moment, has a gap that is 0.19 eV wider.", "The electrons with a U may settle in several states, and this is the lowest that a search found in this cell."]}, "run_times": {"this_property": ["Our DFT code, r²SCAN+U single point with density of states (36 atoms, 5×5×5 k-mesh, 8×8×8 k-mesh for the density of states, spin-polarised): 13 min on 16 vCPUs (AMD EPYC)."]}}